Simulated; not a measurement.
{"step": "SiCl2I2* → SiClI2* + Cl*", "face": "δ-Ni₂Si(100)", "about": "Part of a network of reactions for the thermal atomic layer deposition of Ni2Si on itself. The slab was cut from the crystal at rev-vdW-DF2's lattice (a = 5.016, b = 3.715, c = 7.040 Å), and is 6.9 Å thick, with its lowest 44% of atoms held and Ni outermost. In rev-vdW-DF2 it had the lowest surface energy, by only 1 to 3%, of 57 endings of 9 low-index faces that aren't polar, each in its smallest cell, at chemical potentials midway between those of the film's equilibria with its two neighbouring solids. In rev-vdW-DF2's tests of this slab with Cl, CO and an adatom, a finer k-mesh than the energies' moved an energy of adsorption by up to 0.007 eV (0.5%), a wider cell (where the site was the same) by 0.009 eV (0.7%), and more held layers by 0.07 eV (5.0%), where the percentages are of those energies' mean size. The film is taken to be this form of the crystal, though it may grow in another, or be amorphous.", "method": "Plane-wave PAW DFT in our DFT code. rev-vdW-DF2 made the structures and vibrations, from starts that learned potentials proposed, and r²SCAN+rVV10, optB88-vdW and RPBE are single points on those structures. optB88-vdW is close kin to rev-vdW-DF2, so their agreement shows little, and RPBE has no dispersion, so it binds large fragments too weakly. A star marks what is adsorbed. Each fragment is alone in its cell on a clean face, where a film that grows is crowded and rough. Energies are electronic, with no zero-point energy unless they say so. The slab is Ni48Si24, with its lowest 32 atoms held, in a cell of 1.05 nm² by 25 Å, with a dipole correction. Its k-mesh is 2×2 shifted for structures and 3×3 for energies, which are extrapolated from a Gaussian smearing of 0.2 eV. Each energy had a search for lower electronic states. rev-vdW-DF2's also tested for a magnet, and the other methods have spin only where it found one. Wavenumbers are with the slab held still, so by the reduced mass the stretch of a bond to one of its atoms is too low, by up to about half where that atom is much the lighter. Reactants and products are each at their lowest found, and apart, from runs that aren't among those timed here. For a metal complex that any cycle doses, a whole silane, H2, O2, O3 and N2O, that is only among the forms in which it lands from the gas. Free molecules and solids were relaxed in rev-vdW-DF2 too, in cells and meshes of their own, and each method has one cutoff for them and the slab. Atoms count as bonded within 1.22 times the sum of their covalent radii plus 0.1 Å, and hollows of different stacking aren't told apart.", "search": "The learned potential PET-MAD began 36 scans and 80 guesses with the bonds half made, and refined the lowest, which it also tried at 24 other places. Another learned potential climbed from 32 copies of the lowest tops. DFT tried 3 of the lowest paths, and a lower one may exist. Moves between sites and conformers are taken to be faster than the step. One calculator jumped between all these structures, which is the likely cause of any warning on its trajectory's energy.", "known_errors": ["Against 15 barriers of small molecules on Ru, Rh, Ir and NiAl, derived from measurements (three are those of functionals that match molecular beams, one of them RPBE), the mean absolute error was 0.41 eV (46% of the mean size) in rev-vdW-DF2, 0.50 (55%) in r²SCAN+rVV10, 0.35 (39%) in optB88-vdW and 0.16 (18%) in RPBE. On average rev-vdW-DF2 put the 7 from the gas 0.56 eV (77%) too low, the 5 splittings on the surface 0.29 eV (31%) too low and the 3 recombinations 0.28 eV (22%) too high. In rev-vdW-DF2, 29 differences between them of over 0.2 eV (0.87 on average) were 58% off, and 86% had the right sign. So rev-vdW-DF2 missed our pass mark (0.2 eV and 25%, with differences under 50% off and 85% right in sign). RPBE met it. Trends between faces are barely tested. No measured case had a halogen, a precursor or a large ligand, or was on Mo or a silicide.", "A random 162 steps were searched again on PET-MAD alone, about three times as hard and from another seed. In rev-vdW-DF2 its top was over 0.1 eV lower (about 14% of a typical barrier) in 24, and that much higher in 11. Only 10 of the lower ones were converged saddles that lead to the products, and those were at most 0.5 eV lower.", "As a test of the program alone, VASP made r²SCAN+rVV10 single points on the same structures for 1099 steps of smaller fragments without spin. Its barriers differed from our DFT code's by a mean 0.004 eV (0.6% of their mean size), and by at most 0.03."], "outcome": "The top is a saddle that was converged on DFT's forces, with a negative curvature along its mode. DFT relaxations from its two sides gave the structures before and after it. Those could stop at 0.05 eV/Å, so either may be a shelf and no true minimum. The saddle's mode hardly changes the reacting Si–Cl distance, so it's mainly another motion, such as a turn, a slide or an approach to the slab.", "top_above_the_reactants_eV": {"rev-vdW-DF2": 0.28, "r²SCAN+rVV10": 0.38, "optB88-vdW": 0.3, "RPBE": 0.42, "range": "0.14 eV, 41% of their mean size (0.10 eV without RPBE)"}, "top_above_the_free_molecule_eV": {"rev-vdW-DF2": -1.41, "r²SCAN+rVV10": -1.5, "optB88-vdW": -1.43, "RPBE": -0.09, "range": "1.41 eV, 127% of their mean size (0.09 eV without RPBE)", "signs": "agree"}, "reaction_energy_eV": {"rev-vdW-DF2": -1.59, "r²SCAN+rVV10": -1.64, "optB88-vdW": -1.47, "RPBE": -1.21, "range": "0.43 eV, 29% of their mean size (0.17 eV without RPBE)", "signs": "agree"}, "rates": {"about": "By transition-state theory, at kT/h over the highest in free energy of the top and the two sides, with no tunnelling, diffusion or count of equivalent paths. Where two fragments meet, a constant is per site, and is to be multiplied by both coverages. The adsorbate's atoms vibrate harmonically on a rigid slab, with imaginary modes and those under 50 cm⁻¹ raised to that, which understates the entropy of what is loosely bound.", "°C": [200, 300, 400], "forward": {"rev-vdW-DF2_zero_point_change_to_the_top_eV": -0.02, "rev-vdW-DF2_prefactor_over_the_top_at_300_°C_per_s": "4.7e+12", "log10_rate_constant_per_s": {"rev-vdW-DF2": [9.9, 10.4, 10.8], "r²SCAN+rVV10": [8.8, 9.5, 10.0], "optB88-vdW": [9.7, 10.2, 10.6], "RPBE": [8.4, 9.1, 9.7], "range": [1.5, 1.3, 1.1], "range_without_RPBE": [1.1, 0.9, 0.8]}}, "backward": {"rev-vdW-DF2_zero_point_change_to_the_top_eV": 0.0, "rev-vdW-DF2_prefactor_over_the_top_at_300_°C_per_s": "5.7e+12", "log10_rate_constant_per_s": {"rev-vdW-DF2": [-7.1, -3.7, -1.2], "r²SCAN+rVV10": [-8.7, -5.0, -2.3], "optB88-vdW": [-6.0, -2.7, -0.4], "RPBE": [-4.6, -1.6, 0.6], "range": [4.1, 3.4, 2.9], "range_without_RPBE": [2.7, 2.3, 1.9]}}, "from_the_gas": {"about": "Of an ideal gas that is trapped at every collision, and then either leaves or takes this step, on 15 sites a nm².", "collisions_per_site_and_s_at_10_Pa": [4300.0, 3900.0, 3600.0], "log10_chance_per_collision": {"rev-vdW-DF2": [0.0, 0.0, 0.0], "r²SCAN+rVV10": [0.0, 0.0, 0.0], "optB88-vdW": [0.0, 0.0, 0.0], "RPBE": [-4.4, -4.3, -4.3], "range": [4.4, 4.3, 4.3], "range_without_RPBE": [0.0, 0.0, 0.0]}}}, "in_rev-vdW-DF2": {"apart": {"SiCl2I2*": "I to 1 Ni (×2)", "Cl*": "Cl to 2 Ni", "SiClI2*": "Si to 2 Ni; I to 2 Ni; I to 1 Ni"}, "along_the_path": {"before": {"eV_against_the_top_on_the_structures_mesh": -0.1, "parting_Si2–Cl3_Å": 2.11, "bonded": "Cl to 1 Ni; I to 1 Ni (×2)"}, "top": {"eV_against_the_top_on_the_structures_mesh": 0.0, "parting_Si2–Cl3_Å": 2.13, "bonded": "Cl to 1 Ni; I to 1 Ni (×2)"}, "after": {"eV_against_the_top_on_the_structures_mesh": -1.11, "parting_Si2–Cl3_Å": 3.22, "bonded": "Si to 2 Ni; Cl to 1 Ni and 1 Si; I to 1 Ni; I to 1 Ni and 1 Si"}}, "at_the_top": {"bonds_to_the_slab_Å": {"Cl3–Ni(s)": [2.33], "I4–Ni(s)": [2.49], "I5–Ni(s)": [2.59]}, "own_bonds_Å": {"Cl1–Si2": 2.09, "Si2–Cl3": 2.13, "Si2–I4": 2.59, "Si2–I5": 2.59}, "bader_charge_e": -0.1, "bader_charges_e": {"Cl1": -0.72, "Si2": 1.69, "Cl3": -0.67, "I4": -0.2, "I5": -0.19}, "work_function_eV": {"clean": 4.95, "with_it": 4.74}, "d_band_centre_of_the_bonded_atoms_when_clean_eV": -1.43, "largest_move_of_a_slab_atom_Å": 0.33, "wavenumbers_cm-1": "72i 23 28 38 43 69 80 87 101 122 149 205 319 424 477", "structure_Å": "Cl1 0.00 0.00 4.87; Si2 -0.14 0.02 2.79; Cl3 -0.07 -2.06 2.33; I4 -2.49 1.08 2.53; I5 2.02 1.29 2.10; Ni(s) -0.09 -1.30 0.13; Ni(s) -2.74 1.27 0.06; Ni(s) 1.69 0.59 -0.37"}}, "notes": ["SiCl2I2* is taken as it lands from the gas, with no full bond from its Si to the slab. A form with one may be much lower, and may be the one in which it lands on another face."], "doubts": ["Some of these results are doubtful; see the notes after them."], "notes_on_the_results": {"doubts": ["SiClI2* is 0.31 eV higher in rev-vdW-DF2 in the lowest pose found with no bond past the usual limit."]}, "run_times": ["a search for a fragment's poses with the learned potential PET-MAD (77 atoms): 540 s on 16 vCPUs (AMD EPYC).", "a search for a step's saddles with the learned potential PET-MAD (77 atoms): 4,089 s on 16 vCPUs (Intel Xeon).", "rev-vdW-DF2 search for a saddle and its ends in our DFT code, with the learned potential PET-MAD choosing the steps, 2 runs (77 atoms): 337 to 1,015 s each on 16 vCPUs (AMD EPYC, Intel Xeon).", "rev-vdW-DF2 relaxation of a slab in our DFT code (72 atoms): 23 s on 16 vCPUs (AMD EPYC).", "rev-vdW-DF2 single point on a slab in our DFT code, with a search for lower electronic states, 3 runs (72 to 77 atoms): 17 to 228 s each on 16 vCPUs (AMD EPYC).", "r²SCAN+rVV10 single point on a slab in our DFT code, with a search for lower electronic states, 2 runs (72 to 77 atoms): 100 to 352 s each on 16 vCPUs (AMD EPYC, Intel Xeon).", "optB88-vdW single point on a slab in our DFT code, with a search for lower electronic states, 2 runs (72 to 77 atoms): 37 to 83 s each on 16 vCPUs (AMD EPYC).", "RPBE single point on a slab in our DFT code, with a search for lower electronic states, 2 runs (72 to 77 atoms): 30 to 51 s each on 16 vCPUs (AMD EPYC, Intel Xeon).", "searches for saddles and their ends with a learned potential, and not DFT (77 atoms): 17 s on one shared H100.", "rev-vdW-DF2 force constants of an adsorbate by finite differences in our DFT code (77 atoms): 1,018 s on 16 vCPUs (Intel Xeon)."]}